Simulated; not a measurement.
{"formula": "AuF", "space_group": "P2_1/m", "property": "Seebeck coefficient against doping and temperature", "of": {"carriers": "electrons"}, "method": {"name": "Boltzmann equation at a constant relaxation time, on r²SCAN's bands with spin–orbit coupling and without rVV10", "program": "The DFT code and BoltzTraP2 26.3.1", "known_error": "In our tests on six undoped semimetals at 300 K, it had the wrong sign in four, and missed the measured coefficients by 9 to 177 μV/K. In later tests with the DFT code on ScAs and WSi₂, whose bands overlap by over 1 eV, it had the right signs, and missed their small coefficients by up to 7 μV/K. Our only test on a doped crystal whose bands overlap by over 0.1 eV in r²SCAN was Cu₃SbSe₄, which is really a semiconductor, and there it missed measured coefficients by up to 340 μV/K."}, "notes": ["BoltzTraP2 interpolated the bands from 707 k-points that symmetry leaves distinct, and misses further points near the edges by about 1 meV.", "Each mass is that of one parabolic band with as many electrons and the same conductivity or Seebeck coefficient. Those are of the electrons alone, and count the undoped crystal's own among them.", "The values without an axis are for grains of all orientations side by side. In so low a symmetry the axes are the conductivity's principal ones, which are found anew at each doping and temperature.", "While one sign of carrier conducts, the coefficient depends on how the relaxation time changes with energy, and not on its length. The second set of values has scattering in proportion to the density of states, which in doped crystals missed measurements by more, nearly always falling short, and sometimes had the wrong sign. Among undoped semimetals it had the measured sign in CoSi, NbP, NbAs, TaAs and ScAs, but on r²SCAN's bands not in Fe₂VAl.", "Doping only moves the Fermi level in the static crystal's bands, which is crude at 10²¹ per cm³. Phonon drag and polarons are left out, and whether the crystal can be so doped or so heated isn't calculated."], "caution": "Some of these results are doubtful; see the notes after them.", "structure": {"cell": {"a": 3.151, "b": 3.327, "c": 5.586, "beta": 93.24}, "sites": [["Au", "2e", 0.1073, 0.25, 0.3462], ["F", "2e", 0.7275, 0.25, 0.8706]], "relaxed_in": "r²SCAN+rVV10", "starting_structure": "a calculated one from the Open Quantum Materials Database"}, "values": {"net_doping_per_cm3": [1e+18, 1e+19, 1e+20, 1e+21], "seebeck_coefficient_microvolt_per_K": {"300 K": [11, 8, -20, -62], "600 K": [15, 13, -10, -98], "900 K": [16, 14, -1, -97]}, "seebeck_coefficient_with_scattering_by_density_of_states_microvolt_per_K": {"300 K": [97, 99, 102, -15], "600 K": [85, 86, 96, 61], "900 K": [75, 76, 83, 99]}, "seebeck_coefficient_by_axis_microvolt_per_K": {"best conducting": {"300 K": [73, 73, -57, -64], "600 K": [92, 92, -66, -111], "900 K": [95, 95, 95, -131]}, "second": {"300 K": [-27, -30, 61, -63], "600 K": [-39, -42, 90, -103], "900 K": [-49, -50, -68, -56]}, "third": {"300 K": [-187, -184, -132, -41], "600 K": [-232, -229, -202, 8], "900 K": [-245, -244, -230, -32]}}, "conductivity_over_relaxation_time_1e18_per_ohm_m_s": {"300 K": [11, 11, 11, 28], "600 K": [17, 17, 16, 27], "900 K": [23, 22, 22, 28]}, "conductivity_over_relaxation_time_by_axis_1e18_per_ohm_m_s": {"best conducting": {"300 K": [16, 16, 17, 55], "600 K": [25, 25, 23, 51], "900 K": [36, 35, 32, 50]}, "second": {"300 K": [15, 16, 13, 26], "600 K": [22, 22, 21, 24], "900 K": [28, 28, 29, 24]}, "third": {"300 K": [2.2, 2.3, 3.6, 4.4], "600 K": [3.2, 3.3, 4.4, 7.2], "900 K": [4.1, 4.2, 5.0, 11]}}, "undoped_seebeck_coefficient_microvolt_per_K": {"300 K": 11, "600 K": 15, "900 K": 16}, "undoped_seebeck_coefficient_with_scattering_by_density_of_states_microvolt_per_K": {"300 K": 97, "600 K": 85, "900 K": 75}, "undoped_seebeck_coefficient_by_axis_microvolt_per_K": {"best conducting": {"300 K": 73, "600 K": 92, "900 K": 95}, "second": {"300 K": -26, "600 K": -39, "900 K": -48}, "third": {"300 K": -188, "600 K": -232, "900 K": -246}}, "undoped_conductivity_over_relaxation_time_1e18_per_ohm_m_s": {"300 K": 11, "600 K": 17, "900 K": 23}, "undoped_conductivity_over_relaxation_time_by_axis_1e18_per_ohm_m_s": {"best conducting": {"300 K": 16, "600 K": 25, "900 K": 36}, "second": {"300 K": 15, "600 K": 22, "900 K": 28}, "third": {"300 K": 2.2, "600 K": 3.2, "900 K": 4.1}}, "undoped_carriers_of_each_sign_per_cm3": {"300 K": 8.4e+19, "600 K": 1.4e+20, "900 K": 2.3e+20}, "fermi_level_above_the_conduction_band_bottom_eV": {"300 K": [0.01, 0.01, 0.03, 0.14], "600 K": [-0.03, -0.02, 0.0, 0.12], "900 K": [-0.07, -0.06, -0.04, 0.08]}, "conductivity_mass_in_electron_masses": {"300 K": [0.86, 0.86, 0.87, 1.0], "600 K": [1.0, 1.0, 1.0, 1.2], "900 K": [1.2, 1.2, 1.2, 1.4]}, "seebeck_mass_in_electron_masses": {"300 K": [2.2, 2.2, 2.2, 2.3], "600 K": [2.4, 2.4, 2.4, 2.6], "900 K": [2.6, 2.6, 2.6, 2.8]}, "highest_power_factor_over_relaxation_time_1e10_W_per_m_K2_s": {"300 K": 11, "600 K": 27, "900 K": 26}, "doping_at_that_power_factor_per_cm3": {"300 K": 1e+21, "600 K": 1e+21, "900 K": 1e+21}, "seebeck_coefficient_at_that_power_factor_microvolt_per_K": {"300 K": -62, "600 K": -98, "900 K": -97}, "overlap_of_these_bands_eV": 0.12}, "ground_state": {"method": "r²SCAN+rVV10", "program": "dft", "energy_above_hull_meV_per_atom": 36, "magnetic_order": "none"}, "notes_on_the_results": {"notes": ["The undoped crystal's own electrons and holes change the coefficient by 10 μV/K or more up to 10²⁰ per cm³ at 300 K, up to 10²¹ at 600 K and up to 10²¹ at 900 K, and the second set's often at heavier doping and lower temperature too. Those values, of which some even have their sign reversed, hang on the overlap, and on giving electrons and holes the same relaxation time. r²SCAN can close a real gap. HSE06 gives these bands a gap of 0.23 eV.", "The bands have an overlap of 0.12 eV, against an overlap of 0.16 eV without spin–orbit coupling. A narrow gap or an overlap can change much with the method, and these results with it.", "Within 0.3 eV of their bottom, the conduction bands have minima at a point near k = (0, 0.2, 0) (2 valleys) and at the zone-boundary point k = (0.5, 0, 0) (one valley, 0.25 eV higher). Here k is in the reciprocal axes of the conventional cell. Valleys with a barrier of under 15 meV between them count as one.", "If the real crystal has a gap, even HSE06 may leave it too narrow or closed, since the structure was relaxed without one, which can move the bonds that set it.", "The undoped values hang on the overlap, and the coefficient above all on the assumption that electrons and holes have the same relaxation time.", "The highest power factor is sought among the dopings of 10¹⁷ to 10²¹ per cm³ that give the coefficient the carriers' own sign, and leave the Fermi level within 0.5 eV of the overlap. At 300, 600 and 900 K it is still rising at one of those limits. At 300, 600 and 900 K its coefficient is under 100 μV/K in size, so the carriers' own conduction of heat would leave a poor thermoelectric.", "The remaining notes are on the crystal's structure and ground state.", "The ground state's bands, in r²SCAN+rVV10, touch or overlap only slightly, and that functional can close a real gap."]}, "run_times": {"this_property": ["r²SCAN single point, 2 runs (4 atoms): 6 s (150 k-points) and 9 s (630 k-points) on 4 vCPUs (Intel Xeon).", "r²SCAN single point with band energies, 2 runs (4 atoms, 392 k-points): 9 s (bands at 30 k-points) and 11 s (bands at 548 k-points) on 4 vCPUs (Intel Xeon).", "r²SCAN single point with band energies, 2 runs (4 atoms, 392 k-points, bands at 1,681 k-points): 7 to 13 s each on 16 vCPUs.", "r²SCAN+SOC single point with band energies, 3 runs (4 atoms, 324 k-points): from 7 s (bands at 258 k-points) to 43 s (bands at 305 k-points) on 16 vCPUs, summing to 65 s.", "BoltzTraP2, band interpolation and Boltzmann transport (4 atoms, 2 bands, 707 irreducible k-points): 11 s on 4 vCPUs (AMD EPYC).", "BoltzTraP2, band interpolation and search for valleys (4 atoms, 2 bands, 707 irreducible k-points): 10 s on 4 vCPUs (AMD EPYC).", "Together these used 26 vCPU-minutes."]}}